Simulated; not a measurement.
{"material": "amorphous Al₈₀La₁₅Ca₅ oxide", "family": "silicate glasses and oxynitrides", "design": {"base": "Al", "second": "La", "second_percent": 15, "third": "Ca", "third_percent": 5, "fourth": null, "fourth_percent": 0, "nitrogen": 0}, "nominal_atomic_percent": {"Al": 32.32, "Ca": 2.02, "La": 6.06, "O": 59.6}, "method": "One cell of this glass, which learned potentials quenched from the melt and DFT then relaxed. One cell's values scatter about the glass's. Springs kept the hot anions from pairing. So fast a quench leaves more disorder than a real glass has, and the composition may really crystallise or unmix. VASP then calculated the cells in r²SCAN+rVV10 at one k-point, without spin. A cell counts as relaxed if no force is over 0.15 eV/Å. A learned potential proposes how the ions follow a strain or a field, and directions in which it slides are pinned. That can leave one cell's modulus a fifth too high. The moduli are Voigt's averages, an upper bound. Neighbours are counted within 1.32 times the cation's usual distance to its three nearest anions, and their means are over the cations. The mean bond length averages each kind of bond's median. The formation energy is from the elements' crystals and molecules, whose runs had their own cutoff and k-meshes, with no correction. ε∞ and the Born charges are plain r²SCAN's. The spectrum is VASP's r²SCAN+U, with a U of 3 eV on La's 4f shell, in Dudarev's form. It is of independent electrons on a 2×2×2 mesh, with the empty bands raised by HSE06's shift from r²SCAN+U's levels. Tauc's line is fitted where α is 30,000 to 200,000 per cm, and no gap is given where it ends well below the cells' lowest transitions. The index is at 633 nm, from ε∞ in a finite field, with that spectrum's dispersion.", "check_against_measurements": {"summary": "Against measurements on dense films and bulk glasses of oxides and oxynitrides, this method's mean error, and its root-mean-square error in a change, were: density 1% low and 5% (45 cases); Young's modulus 18% low and 21% (29 cases); index 1% high and 3% (34 cases); dielectric constant κ 3% low and 37% (76 cases); Tauc gap 13% low and 23% (31 cases, and 1 with no value). Over amorphous materials of all sorts, they were 1% high and 2% for 50 bond lengths, and 1% high and 13% for 53 coordination numbers. No formation energy or thermal conductivity was compared. Those cases had no U on La, so the Tauc gap and the index with it haven't been compared with measurements.", "properties": {"density": {"bar": "met", "least_change_taken_as_resolved": "12%"}, "Young's modulus": {"bar": "missed, with an error in a change of 21% (23% among films), against a bar of 11% and 64% for predicting no change", "least_change_taken_as_resolved": "26%"}, "refractive index": {"bar": "missed, with an error in a change of 4.1% among films, against a bar of 3.5% and 19% for predicting no change", "least_change_taken_as_resolved": "7%"}, "dielectric constant κ": {"bar": "missed, with an error in a change of 37% (45% among films), against a bar of 15% and 90% for predicting no change", "least_change_taken_as_resolved": "45%"}, "Tauc gap": {"bar": "missed, with an error in a change of 23%, against a bar of 9% and 39% for predicting no change", "least_change_taken_as_resolved": "26%"}, "mean bond length": {"bar": "missed, with an error in a change of 2.7% among films, against a bar of 2% and 22% for predicting no change", "least_change_taken_as_resolved": "4%"}, "mean coordination number": {"bar": "missed, with an error in a change of 13% (15% among films), against a bar of 10% and 69% for predicting no change", "least_change_taken_as_resolved": "17%"}}}, "atoms_in_the_cell": {"Al": 32, "Ca": 2, "La": 6, "O": 59}, "density_g_per_cm3": 3.95, "youngs_modulus_gpa": 141.931, "mean_coordination": 5.125, "mean_bond_length_angstrom": 1.999, "formation_energy_ev_per_atom": -3.329, "static_dielectric_constant": 12.543, "refractive_index": 1.775, "tauc_gap_ev": 5.798, "bulk_modulus_gpa": 124.584, "shear_modulus_gpa": 54.167, "electronic_dielectric_constant": 3.095, "hse06_gap_between_levels_at_gamma_ev": 5.304, "failures": [], "structure_from_the_learned_potential": {"cubic_cell_side_angstrom": 10.458, "positions_angstrom": {"Al": [[6.004, 9.415, 1.018], [7.171, 2.263, 0.003], [0.296, 2.877, 4.225], [5.456, 1.957, 8.168], [2.327, 4.595, 5.358], [7.719, 10.156, 9.015], [2.397, 1.141, 8.849], [10.182, 5.744, 3.158], [7.062, 4.685, 3.613], [2.449, 2.674, 2.458], [2.917, 6.598, 7.983], [5.737, 1.857, 2.571], [0.79, 7.578, 9.961], [4.852, 6.199, 3.517], [10.161, 9.791, 7.786], [1.345, 4.347, 10.029], [6.097, 7.468, 8.883], [6.843, 8.821, 6.682], [1.01, 10.115, 4.756], [9.063, 3.404, 8.622], [3.497, 7.749, 0.621], [9.546, 4.922, 5.745], [3.453, 8.67, 5.191], [0.462, 1.932, 6.85], [9.483, 3.388, 1.323], [3.027, 3.666, 7.951], [2.538, 5.489, 2.306], [0.984, 8.246, 2.671], [1.097, 7.594, 6.103], [8.743, 7.393, 4.872], [3.232, 0.005, 1.206], [5.994, 9.155, 4.082]], "Ca": [[4.004, 9.37, 8.283], [9.049, 6.599, 8.338]], "La": [[5.358, 4.831, 0.16], [7.95, 1.414, 5.364], [8.168, 7.316, 1.348], [10.326, 0.38, 1.019], [6.069, 4.872, 6.899], [4.118, 1.729, 5.217]], "O": [[0.503, 4.878, 4.51], [7.113, 6.463, 9.893], [4.806, 3.513, 8.677], [9.634, 7.448, 3.352], [4.139, 2.444, 2.973], [7.077, 7.127, 7.263], [7.512, 8.614, 4.982], [2.157, 2.77, 9.305], [5.783, 5.297, 4.751], [0.152, 8.193, 8.449], [2.814, 10.364, 9.959], [8.923, 4.664, 7.383], [0.355, 9.871, 3.143], [0.144, 2.694, 2.489], [3.255, 5.373, 3.882], [5.894, 2.784, 1.025], [5.258, 9.395, 5.893], [3.801, 4.022, 6.334], [2.086, 3.014, 4.212], [9.329, 2.072, 7.532], [0.222, 9.236, 6.093], [9.041, 4.928, 2.066], [3.887, 1.185, 7.814], [0.294, 5.899, 9.973], [6.57, 8.619, 2.463], [1.773, 8.051, 4.438], [1.501, 3.327, 6.783], [1.941, 5.995, 6.519], [6.617, 1.131, 9.231], [2.541, 7.588, 9.601], [8.322, 5.632, 4.55], [9.882, 6.773, 6.083], [4.702, 6.568, 8.266], [8.265, 9.884, 7.232], [2.219, 4.084, 1.297], [9.464, 0.009, 9.332], [6.185, 2.272, 6.603], [6.047, 0.525, 3.863], [6.271, 5.692, 2.355], [6.236, 9.163, 8.386], [6.9, 2.94, 3.564], [4.971, 0.296, 1.428], [2.786, 10.329, 4.932], [2.615, 5.096, 8.934], [1.127, 0.579, 7.778], [7.554, 9.434, 0.214], [1.122, 6.427, 2.29], [8.472, 1.944, 1.091], [2.812, 8.18, 6.852], [9.239, 3.272, 5.081], [3.872, 6.3, 1.531], [4.616, 7.893, 4.035], [7.532, 3.634, 9.45], [10.186, 3.428, 10.105], [2.687, 8.83, 1.75], [2.09, 1.175, 1.696], [0.275, 1.283, 5.172], [5.043, 8.288, 0.001], [0.105, 8.402, 0.92]]}}, "structure_relaxed_by_dft": {"cubic_cell_side_angstrom": 10.458, "positions_angstrom": {"Al": [[6.016, 9.407, 1.023], [7.171, 2.267, 0.012], [0.293, 2.881, 4.234], [5.465, 1.959, 8.165], [2.318, 4.609, 5.36], [7.725, 10.159, 9.017], [2.406, 1.134, 8.845], [10.193, 5.747, 3.159], [7.046, 4.68, 3.627], [2.409, 2.66, 2.451], [2.911, 6.599, 7.992], [5.715, 1.85, 2.571], [0.793, 7.574, 9.956], [4.843, 6.209, 3.505], [10.166, 9.789, 7.782], [1.352, 4.342, 10.024], [6.096, 7.473, 8.902], [6.843, 8.824, 6.691], [1.007, 10.116, 4.758], [9.061, 3.404, 8.627], [3.504, 7.749, 0.62], [9.53, 4.924, 5.742], [3.446, 8.679, 5.191], [0.46, 1.934, 6.856], [9.501, 3.393, 1.32], [3.031, 3.661, 7.949], [2.538, 5.484, 2.304], [0.994, 8.248, 2.67], [1.09, 7.6, 6.111], [8.738, 7.395, 4.877], [3.24, 0.008, 1.192], [5.991, 9.154, 4.093]], "Ca": [[4.018, 9.373, 8.248], [9.055, 6.592, 8.34]], "La": [[5.357, 4.83, 0.158], [7.948, 1.408, 5.36], [8.171, 7.303, 1.359], [10.323, 0.369, 1.018], [6.07, 4.889, 6.901], [4.106, 1.76, 5.212]], "O": [[0.5, 4.877, 4.519], [7.116, 6.453, 9.901], [4.811, 3.514, 8.675], [9.64, 7.447, 3.361], [4.109, 2.425, 2.956], [7.083, 7.13, 7.277], [7.51, 8.621, 4.992], [2.157, 2.763, 9.303], [5.767, 5.31, 4.75], [0.169, 8.184, 8.433], [2.844, 10.351, 9.942], [8.918, 4.661, 7.382], [0.356, 9.874, 3.14], [0.17, 2.704, 2.488], [3.248, 5.384, 3.887], [5.89, 2.783, 1.031], [5.254, 9.384, 5.906], [3.801, 4.041, 6.337], [2.084, 3.023, 4.21], [9.328, 2.07, 7.539], [0.213, 9.24, 6.091], [9.059, 4.931, 2.062], [3.892, 1.198, 7.804], [0.307, 5.892, 9.956], [6.584, 8.624, 2.477], [1.769, 8.069, 4.442], [1.508, 3.323, 6.778], [1.932, 5.999, 6.528], [6.626, 1.139, 9.231], [2.544, 7.581, 9.607], [8.308, 5.637, 4.552], [9.882, 6.769, 6.081], [4.704, 6.573, 8.268], [8.263, 9.891, 7.233], [2.216, 4.084, 1.291], [9.474, 10.448, 9.333], [6.2, 2.278, 6.603], [6.031, 0.521, 3.872], [6.271, 5.689, 2.356], [6.242, 9.166, 8.396], [6.868, 2.934, 3.58], [4.98, 0.29, 1.43], [2.783, 10.342, 4.946], [2.625, 5.091, 8.936], [1.129, 0.577, 7.778], [7.562, 9.423, 0.212], [1.129, 6.434, 2.293], [8.479, 1.95, 1.096], [2.81, 8.178, 6.847], [9.229, 3.275, 5.072], [3.878, 6.301, 1.539], [4.609, 7.903, 4.034], [7.532, 3.642, 9.462], [10.191, 3.424, 10.099], [2.691, 8.834, 1.747], [2.078, 1.171, 1.652], [0.276, 1.288, 5.176], [5.057, 8.274, 0.004], [0.107, 8.39, 0.917]]}}, "run_times": ["melt and quench on the learned potential PET-MAD-S 1.6 (with VASP's single points, to correct its pressure), 6 runs (99 atoms): 4,922 to 5,041 s each on 4 vCPUs (AMD EPYC).", "r²SCAN+rVV10 relaxation in VASP, 6 runs (99 atoms): 237 to 470 s each on 16 vCPUs (AMD EPYC, Intel Xeon).", "r²SCAN response to a field in VASP, 4 runs (99 atoms): 970 to 1,777 s each on 16 vCPUs (AMD EPYC, Intel Xeon).", "r²SCAN+rVV10 force constants in VASP, 4 runs (99 atoms): 566 to 675 s each on 16 vCPUs (AMD EPYC, Intel Xeon).", "r²SCAN+rVV10 elastic constants in VASP, 6 runs (99 atoms): 755 to 1,412 s each on 16 vCPUs (AMD EPYC, Intel Xeon).", "HSE06 levels in VASP, 4 runs (99 atoms): 205 to 262 s each on 16 vCPUs (AMD EPYC).", "r²SCAN+U levels in VASP, 4 runs (99 atoms): 139 to 189 s each on 4 vCPUs (AMD EPYC).", "r²SCAN+U optical spectrum in VASP, 4 runs (99 atoms): 419 to 557 s each on 16 vCPUs (AMD EPYC, Intel Xeon)."]}